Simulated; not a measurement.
{"formula": "BaPdAl9", "space_group": "P6_3/mmc", "property": "optical response and colour of a metal", "method": {"name": "r²SCAN", "program": "dft", "known_error": "In our tests on 21 metals, its reflectance near 633 nm missed the measured one by 4 percentage points in the median, but by 19 to 28 in copper, TiN and AuAl₂, and in an earlier test by 38 in VN."}, "notes": ["The spectrum is that of independent particles, without local fields or spin–orbit coupling. The free electrons' damping isn't calculated, but taken as 0.1 eV. The transitions between bands are smeared by 0.1 eV, and their lifetimes, which would smooth peaks and dips, are left out.", "A reflectance is a flat surface's at normal incidence, and the colour is that of its mirror reflection in daylight. They and ε are means over polarisations. The film is free-standing and has that mean ε, and the sunlight is AM1.5G. The sphere is far smaller than the wavelength, and a value for a range is a mean over photon energy.", "The lowest plasmon is taken as the first energy at which ε₁ rises through zero with an ε₂ under 2, or under 5 if that zero is sharp. The strongest peak of energy loss can lie far higher. Over 8 eV ε₁ often grazes zero, so the plasmon can be many eV wide, and another zero could have counted. Its energy hasn't been tested against measurement."], "structure": {"cell": {"a": 7.653, "c": 8.311}, "sites": [["Ba", "2b", 0, 0, 0.25], ["Pd", "2c", "1/3", "2/3", 0.25], ["Al", "6h", 0.5274, 0.0548, 0.25], ["Al", "12k", 0.21, 0.42, 0.0076]], "relaxed_in": "r²SCAN", "starting_structure": "a guess, made by putting other elements into another crystal's structure, and relaxing or resizing it with learned potentials"}, "values": {"unscreened_plasma_energy_of_free_electrons_eV": 4.11, "least_unscreened_plasma_energy_over_polarisations_eV": 3.69, "polarisation_of_plasmon_and_onset": "across c", "lowest_plasmon_eV": 13.21, "interband_onset_eV": null, "reflectance_percent": {"450 nm": 71, "550 nm": 68, "633 nm": 68, "650 nm": 69}, "permittivity_at_633_nm": {"ε1": -12, "ε2": 35}, "interband_ε2": {"0.5 eV": 74, "0.75 eV": 74, "1 eV": 65, "1.25 eV": 53, "1.5 eV": 41, "2 eV": 34, "3 eV": 18, "5 eV": 3.8}, "plasmonic_quality_−ε1/ε2_at_633_nm": 0.34, "colour_CIELAB": {"L*": 86, "a*": 0, "b*": -2, "C*": 2}, "sunlight_absorbed_by_an_opaque_piece_percent": 31, "daylight_through_a_10_nm_film_percent": 12, "width_of_hyperbolic_range_eV": 0.0, "absorption_of_a_small_sphere_in_water_um2_per_um3": {"400 to 700 nm": 8.4, "700 to 1350 nm": 2.9}, "mean_interband_ε2_from_800_to_2500_nm": 60}, "ground_state": {"method": "r²SCAN", "program": "dft", "energy_above_hull_meV_per_atom": 7, "magnetic_order": "none"}, "notes_on_the_results": {"notes": ["The free electrons' plasma energy is 4.11 eV (4.3 across c and 3.7 along c). The plasmon is given for light polarised across c, where the crystal conducts best. That polarisation's ε₁ first rises through zero at 0.55 eV, but with an ε₂ of 83 that is too damped to count as a plasmon. The lowest zero that is sharp, or has little loss, is the plasmon at 13.21 eV.", "For light polarised across c, the ε₂ of the transitions between bands is already over 1 at 0.3 eV, the lowest energy that is looked at, so no onset is given. A clear window, in which it stays under 1 just above the plasmon, is looked for only where the plasmon lies under 5 eV.", "At 633 nm, depending on the polarisation, it reflects 72% across c and 62% along c, a contrast of 10 points.", "The absorption of a small sphere of it in water has no strong, clear peak between 0.5 and 5 eV, but rises to 92 μm² per μm³ by 5 eV. The sphere's plasmon needs ε₁ near −3.5 and a small ε₂.", "From 0.86 eV to 1.74 eV, ε₁ is negative for one polarisation and positive for another, and that is the widest of several such stretches. But to count as hyperbolic it has to be larger in size than ε₂ in both, and no such range is 0.05 eV wide. Within that stretch it comes nearest at 1.13 eV, where ε is −11 + 68i across c and 7.6 + 50i along c."]}, "run_times": {"this_property": ["r²SCAN single point with independent-particle optics (22 atoms, 6×6×6 k-mesh, 142 empty bands, k·p interpolation between the k-points): 7.8 min on 16 vCPUs (AMD EPYC)."]}}